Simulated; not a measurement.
{"formula": "RaLaCoIrO6", "space_group": "P1", "property": "effective masses", "method": {"name": "r²SCAN+U without spin–orbit coupling or phonons, as the bare bands' conductivity masses, averaged over each edge's carriers at 300 K", "program": "The DFT code and BoltzTraP2 26.3.1"}, "notes": ["A carrier's mass is the harmonic mean over directions.", "The distance to the next band is the least at one k-point, among the states within 0.1 eV of the edge.", "Spin–orbit coupling on its heavy atoms can change the masses markedly.", "The moments are held in their order, which a real crystal may have lost at 300 K. Another order, even of nearly the same energy, can halve or double a heavy mass.", "Values are capped at 50 mₑ. A heavier mass is only rough, and the interpolation's noise can make it far too light.", "These masses can depend strongly on the U, and with the same U two codes differed by a quarter in one of our tests. Real carriers in such a crystal may hop as small polarons, which are left out.", "The remaining notes are on the crystal's structure and ground state.", "Nearly all the compounds of Ra from which the hull is built are copies of like elements' compounds, so a missing competing phase is likelier than usual.", "The ground state's two gaps alone don't show whether spin–orbit coupling has inverted the bands.", "The magnetic orders were compared without spin–orbit coupling, which is strong on Ir, and can change which is lowest.", "r²SCAN+U can choose the wrong magnetic order, or give one to a crystal that really has none."], "caution": "Some of these results are doubtful; see the notes after them.", "values": {"electron_mass_mₑ": 3.2, "electron_masses_by_direction_mₑ": {"at 7° from [110]": 1.5, "at 20° from the normal to the ab plane": 3.8, "at 19° from [1−10]": "over 50"}, "electron_density_of_states_mass_mₑ": 4.1, "effective_density_of_conduction_states_at_300_K_per_cm3": 2.1e+20, "distance_to_the_next_conduction_band_of_its_spin_eV": 0.05, "hole_mass_mₑ": 6.3, "hole_masses_by_direction_mₑ": {"at 5° from [11−1]": 3.3, "at 5° from [111]": 7.6, "at 18° from [1−10]": 27}, "hole_density_of_states_mass_mₑ": 6.0, "effective_density_of_valence_states_at_300_K_per_cm3": 3.7e+20, "distance_to_the_next_valence_band_of_its_spin_eV": 0.31}, "structure": {"cell": {"a": 5.695, "b": 5.677, "c": 5.695, "alpha": 90.46, "beta": 119.45, "gamma": 119.74}, "sites": [["Ra", "1a", 0, 0, 0], ["La", "1a", 0.9969, 0.5044, 0.4929], ["Co", "1a", 0.499, 0.2497, 0.7515], ["Ir", "1a", 0.4983, 0.7447, 0.2531], ["O", "1a", 0.0165, 0.5149, 0.0473], ["O", "1a", 0.4248, 0.5125, 0.9218], ["O", "1a", 0.5432, 0.4806, 0.4762], ["O", "1a", 0.4935, 0.9525, 0.5287], ["O", "1a", 0.5296, 0.0412, 0.0629], ["O", "1a", 0.9777, 0.9495, 0.4747]], "relaxed_in": "r²SCAN+U (U = 2.3 eV on Co)", "starting_structure": "a guess, made by putting other elements into another crystal's structure, with its cell estimated from like compounds, by learned potentials and a fit to DFT's volumes"}, "ground_state": {"method": "r²SCAN+U", "program": "dft", "energy_above_hull_meV_per_atom": 59, "magnetic_order": "antiferromagnetic"}, "notes_on_the_results": {"notes": ["Electrons: 1.50 mₑ at 7° from [110], 3.80 at 20° from the normal to the ab plane and 150 at 19° from [1−10], with a harmonic mean of 3.20. Their density-of-states mass, with all bands and valleys, is 4.14 mₑ. At the edge's own wavevector, the next band of its spin lies 0.17 eV higher. Among the states within 0.1 eV of the edge, that vertical distance falls to about 0.05 eV.", "The gap of these bands, 0.16 eV, is well under HSE06's, 1.23, but HSE06 can overstate the gaps of such compounds, so either may be the nearer.", "The real crystal may be a metal, without these band edges.", "The magnetic cell is twice as large as the crystal's primitive cell. That folds the bands, so the next band can be the same one, brought from another wavevector.", "The remaining notes are on the crystal's structure and ground state.", "The crystal has moments on Ir, which has no U, and in our tests on such compounds so narrow a gap in r²SCAN+U was typically a seventh of HSE06's."], "on_the_method": {"known_error": "We have no test on magnets or on bands as narrow as its electrons' and holes', whose masses depend strongly on the functional and the U, and whose real carriers often hop as small polarons."}}, "run_times": {"this_property": ["r²SCAN+U single point with band energies, 5 runs (20 atoms, 216 k-points, spin-polarised): from 2.0 min (bands at 95 k-points) to 7.4 min (bands at 279 k-points) on 16 vCPUs, summing to 23 min.", "BoltzTraP2, band interpolation and Boltzmann transport (20 atoms, 8 bands, 468 irreducible k-points): 10 s on 4 vCPUs (Intel Xeon).", "Together these used 6.2 vCPU-hours."]}}